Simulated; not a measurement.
{"formula": "In7Sn", "space_group": "Fm-3m", "property": "electric field gradients and quadrupole couplings", "method": {"name": "r²SCAN", "program": "dft", "known_error": "In our tests on 74 crystals, 83 quadrupole couplings of various elements lay typically 10% from the measured ones, and within 25% four times in five, though small ones can be far off."}, "notes": ["Vzz at other sites: Sn 0 by symmetry.", "Spin–orbit coupling is left out, which can move the gradients at and beside In and Sn. In our tests it moved some heavy elements' by next to nothing, and Bi's in Bi₂Se₃ by over half.", "The remaining notes are on the crystal's structure and ground state.", "r²SCAN puts grey tin, the reference for Sn, about 0.1 eV per atom too far below white tin, the metal (against the real difference in Mehl et al., arXiv:2010.07168). So a metal's formation energy can be about 0.1 eV too high for each Sn atom, as our fit to measured intermetallics also finds, with a wide scatter. That changes its energy above the hull only where elemental Sn is a competing phase."], "caution": "Some of these results are doubtful; see the notes after them.", "values": {"sites": null}, "structure": {"cell": {"a": 9.443}, "sites": [["In", "4a", 0, 0, 0], ["In", "24d", 0, 0.25, 0.25], ["Sn", "4b", 0.5, 0.5, 0.5]], "relaxed_in": "r²SCAN", "starting_structure": "a calculated one from the Alexandria database"}, "ground_state": {"method": "r²SCAN", "program": "dft", "energy_above_hull_meV_per_atom": 29, "magnetic_order": "none"}, "notes_on_the_results": {"notes": ["The gradients are for atoms at rest. Vzz is the tensor's principal value of largest size, in 10²¹ V/m², and η its asymmetry. C_Q is the size of eQVzz/h, for ¹¹⁵In, which has spin 9/2 and Q = +772 mb (Stone, IAEA, INDC(NDS)-0833, 2021). A site's number counts its element's sites in the structure's order. None is given as a value, since a gradient at In didn't settle.", "In1 has no gradient.", "The gradient at In2 didn't settle, since its Vzz of about +0.44 changes by 0.16 on a coarser mesh of k-points.", "At another element's site that isn't called unsure, a coarser mesh of k-points may change the gradient by up to a quarter, or by 0.04 × 10²¹ V/m² where it is small."]}, "run_times": {"this_property": ["r²SCAN single point with electric field gradients, 2 runs (8 atoms): 8 s (1,024 k-points) and 14 s (12×12×12 k-mesh) on 4 vCPUs (AMD EPYC)."]}}